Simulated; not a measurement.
{"formula": "Fe2VGa", "space_group": "Fm-3m", "property": "magnetic ordering temperature, exchange couplings and magnons", "method": {"name": "r²SCAN linear response, with a classical Monte Carlo", "program": "The DFT code and UppASD 6.0.2"}, "notes": ["The spins are turned slightly, with all the electrons free to relax, and the energy is mapped on E = −Σ J e·e over pairs of unit vectors, so a positive J favours parallel spins.", "The model leaves out anisotropy, which can hold a collinear order against a small gain.", "The Curie–Weiss temperature is much rougher than an ordering temperature, and can have the wrong sign where couplings compete.", "A coupling's neighbours are the number of such pairs that an atom of its first site has, on average.", "The remaining notes are on the crystal's structure and ground state.", "r²SCAN puts the magnetic metals Cr, Fe and Co too low in energy beside many of their compounds, so one that has been made can seem unstable, most of all where that element is among its competing phases.", "r²SCAN can give a metal moments that are too large, or that the real one lacks, and can choose the wrong order."], "caution": "Some of these results are doubtful; see the notes after them.", "structure": {"cell": {"a": 5.794}, "sites": [["Fe", "8c", 0.25, 0.25, 0.25], ["V", "4a", 0, 0, 0], ["Ga", "4b", 0.5, 0.5, 0.5]], "relaxed_in": "r²SCAN", "starting_structure": "a calculated one from the Materials Project"}, "values": {"neel_temperature_K": null, "mean_field_temperature_K": null, "curie_weiss_temperature_K": -108, "model_keeps_the_order": false, "magnon_bandwidth_meV": null, "mean_spins_with_what_they_induce_μB": {"Fe": 1.3}, "chief_couplings": [{"pair": "Fe–Fe", "distance_Å": 2.9, "neighbours": 4, "spins": "parallel", "J_meV": 49.1}, {"pair": "Fe–Fe", "distance_Å": 2.9, "neighbours": 2, "spins": "opposed", "J_meV": 17.5}, {"pair": "Fe–Fe", "distance_Å": 4.1, "neighbours": 12, "spins": "67% opposed", "J_meV": -14.9}, {"pair": "Fe–Fe", "distance_Å": 5.02, "neighbours": 4, "spins": "opposed", "J_meV": -21.4}, {"pair": "Fe–Fe", "distance_Å": 5.02, "neighbours": 4, "spins": "opposed", "J_meV": 2.4}, {"pair": "Fe–Fe", "distance_Å": 5.79, "neighbours": 4, "spins": "parallel", "J_meV": 3.6}, {"pair": "Fe–Fe", "distance_Å": 5.79, "neighbours": 2, "spins": "parallel", "J_meV": -0.2}, {"pair": "Fe–Fe", "distance_Å": 6.48, "neighbours": 8, "spins": "opposed", "J_meV": 1.9}, {"pair": "Fe–Fe", "distance_Å": 6.48, "neighbours": 8, "spins": "parallel", "J_meV": -1.8}, {"pair": "Fe–Fe", "distance_Å": 6.48, "neighbours": 8, "spins": "parallel", "J_meV": 0.0}, {"pair": "Fe–Fe", "distance_Å": 8.69, "neighbours": 30, "spins": "33% opposed", "J_meV": {"from": -3.1, "to": 2.3}}]}, "ground_state": {"method": "r²SCAN", "program": "dft", "energy_above_hull_meV_per_atom": 16, "magnetic_order": "antiferromagnetic"}, "notes_on_the_results": {"notes": ["In this calculation it is a metal.", "All of one atom's couplings add up to: Fe +292 meV. In such a sum each counts as positive where it favours this order. The model fades them out between 12 and 24 Å, and each sum is of the faded ones, though the chief couplings are given whole. Pairs that the crystal's symmetry relates have different couplings in this order, which no Heisenberg model on a rigid lattice would give. One cause may be that the order strains the cell, so that the pairs' lengths differ from those listed by up to 0.07 Å. The couplings are therefore averaged for all but the magnons, and then add up to: Fe +207 meV. In the model, parallel spins lie 117 meV per spin above this order, with the structure held.", "Cooled in UppASD, the model ends in a spiral or canted state, 3.3 meV per spin below this order. That gain is 3.1% of the cooled state's energy. In that state the Fe–Fe pairs at 4.10 Å that are opposed in this order have a mean cosine of −0.87, and the Fe–Fe pairs at 5.02 Å that are opposed in this order have a mean cosine of −0.87.", "In a classical Monte Carlo (UppASD) the cooled state orders at 514 K, against 826 K in mean field. Since that state isn't the collinear order that was calculated, neither of its temperatures is given as a value.", "The response is on a k-mesh of 864 points, with a smearing of 0.1 eV.", "A metal's distant couplings converge slowly. In our test on 142 metals of up to 16 atoms, by the force theorem, a k-mesh 1.5 times as fine, with the couplings faded out by 36 Å, changed the mean-field temperature by a median 1%. It changed those stiffnesses and magnon speeds that we would give as values by a median 3%, and one in ten by over 14%, and it reversed the order's stability against small turns in 9 of the metals.", "The remaining notes are on the crystal's structure and ground state.", "In its magnetic order, a distortion strains the crystal by up to 0.8%, which is averaged out in the structure that is given."]}, "run_times": {"this_property": ["r²SCAN single point (8 atoms, 150 k-points, spin-polarised, light settings): 9 s on 4 vCPUs (AMD EPYC).", "r²SCAN single point with exchange couplings (8 atoms, 864 k-points, spin-polarised): 14 min on 4 vCPUs (Intel Xeon).", "UppASD, classical Heisenberg Monte Carlo temperature scan with the model's ground state and spin waves (4 spins and 4,808 couplings per cell, supercells of some thousands of spins): 15 min on 4 vCPUs (AMD EPYC).", "Together these used 1.9 vCPU-hours."]}}